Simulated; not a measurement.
{"formula": "OsAsS", "space_group": "P2_1/c", "property": "effective masses", "method": {"name": "r²SCAN without spin–orbit coupling or phonons, as the bare bands' conductivity masses, averaged over each edge's carriers at 300 K", "program": "The DFT code and BoltzTraP2 26.3.1", "known_error": "We have no test on the edges of a gap that may lie between d levels, whose masses depend strongly on the functional."}, "notes": ["A carrier's mass is the harmonic mean over directions.", "The distance to the next band is the least at one k-point, among the states within 0.1 eV of the edge.", "Spin–orbit coupling on its heavy atoms can change the masses markedly.", "Coordinates of k are in the reciprocal axes of the conventional cell.", "The remaining notes are on the crystal's structure and ground state.", "The gap in r²SCAN is typically 20 to 30% too narrow, by our tests.", "With spin–orbit coupling a gap in r²SCAN is usually too narrow, so it needn't be nearer the real one than the gap without."], "structure": {"cell": {"a": 5.95, "b": 5.917, "c": 5.996, "beta": 111.15}, "sites": [["Os", "4e", 0.2166, 0.0053, 0.204], ["As", "4e", 0.3506, 0.6268, 0.1264], ["S", "4e", 0.1562, 0.1272, 0.8147]], "relaxed_in": "r²SCAN", "starting_structure": "a calculated one from the Materials Project"}, "values": {"electron_mass_mₑ": 1.3, "electron_masses_by_direction_mₑ": {"at 4° from a": 0.82, "along b": 1.7, "at 4° from the normal to the ab plane": 2.3}, "electron_density_of_states_mass_mₑ": 1.4, "effective_density_of_conduction_states_at_300_K_per_cm3": 4.4e+19, "conduction_bottom_at": "Γ", "distance_to_the_next_conduction_band_eV": 0.02, "hole_mass_mₑ": 1.2, "hole_masses_by_direction_mₑ": {"along b": 0.67, "at 9° from a": 1.4, "at 9° from the normal to the ab plane": 2.7}, "hole_density_of_states_mass_mₑ": 4.3, "effective_density_of_valence_states_at_300_K_per_cm3": 2.2e+20, "valence_top_at": "near k = (0.16, 0.35, 0.15)", "distance_to_the_next_valence_band_eV": 0.0}, "ground_state": {"method": "r²SCAN", "program": "dft", "energy_above_hull_meV_per_atom": 0, "magnetic_order": "none"}, "run_times": {"this_property": ["r²SCAN single point with band energies, 5 runs (12 atoms, 48 k-points): from 8 s (bands at 87 k-points) to 15 s (bands at 283 k-points) on 16 vCPUs, summing to 59 s.", "r²SCAN single point with band energies (12 atoms, 48 k-points, bands at 1 k-point): 8 s on 4 vCPUs (AMD EPYC).", "BoltzTraP2, band interpolation and Boltzmann transport (12 atoms, 4 bands, 587 irreducible k-points): 8 s on 4 vCPUs (AMD EPYC).", "Together these used 17 vCPU-minutes."]}}